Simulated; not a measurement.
{"material": "amorphous Zr₆₀Ti₄₀ oxide", "nominal_atomic_percent": {"O": 66.67, "Ti": 13.33, "Zr": 20.0}, "how_its_cells_were_made": "The learned potential PET-MAD-S 1.6 cooled 6 melts of about 100 atoms (starting temperature 3300 to 3900 K) at 72 to 86 K/ps, with its pressure corrected to DFT's, to 45% of their starting temperature, and then to 300 K in a few ps. VASP, in r²SCAN+rVV10 without spin, then relaxed each glass's atoms and volume at 0 K. Springs kept the hot anions from pairing. So fast a quench leaves more disorder than a real glass has, and the composition may really crystallise or unmix.", "cells": 6, "density": {"method": "The volume that VASP's r²SCAN+rVV10 gave after the learned potential's quench.", "known_error": "It was 4% from the measured density (root mean square) in 45 oxide glasses and dense films.", "g_per_cm3": 4.88}, "thermal_conductivity": {"method": "Calculated by the harmonic theory of Allen and Feldman, in r²SCAN+rVV10 without spin, by our plane-wave PAW DFT code. That relaxed each cell's atoms again at its volume, to 0.003 eV/Å, and found its force constants by perturbation theory, at 500 eV and Γ. They were interpolated to 4×4×4 wavevectors, with the long-ranged forces of the Born charges. A mode's diffusivity sums its couplings to the others by the heat flux, and we gave that sum's delta function a Gaussian's standard deviation of 1.2 meV, which is four spacings of the lower half of the modes. The modes have Bose–Einstein statistics, and the structure is frozen at every temperature. Anharmonicity, the long free paths of sound waves, any electrons' heat and a film's interfaces are left out.", "known_error": "It usually reads low, and it failed its check on films. For about 55 bulk oxide glasses at room temperature, it gave a median 0.8 of the measured value, and 0.65 to 1.1 for eight in ten. About a quarter of those were measured as diffusivities, which we multiplied by our own heat capacities. For 19 oxide and nitride films the median was 0.8 too, but that range was 0.5 to 1.6, and it predicted the changes between one laboratory's films no better than assuming none. In–Zn and In–Ga–Zn oxides read 0.45 to 0.75, and no oxide of Hf or Zr could be checked. Other temperatures are nearly unchecked, and the cold values can be much lower still, as Si₃N₄'s was at 100 K.", "numerical_tests": "In tests on three to fourteen oxide cells each, other k-points, a higher cutoff or HSE06 moved the value at 300 K by under 2%. Twice the atoms moved Al₂O₃'s by 2%, and SiO₂'s by −1 ± 8%. VASP's force constants, with our own sum, agreed within 3% in two cells.", "at_300_k_w_per_m_k": 1.06, "its_standard_error_over_the_cells": 0.02, "by_cell_at_300_k_w_per_m_k": {"1": 1.06, "2": 1.1, "3": 1.09, "4": 1.01, "5": 1.02, "6": 1.08}, "thermal_diffusivity_at_300_k_mm2_per_s": 0.414, "by_temperature_w_per_m_k": {"100 K": 0.482, "150 K": 0.704, "200 K": 0.865, "250 K": 0.979, "300 K": 1.06, "400 K": 1.16, "500 K": 1.22, "600 K": 1.25}}, "minimum_thermal_conductivity": {"method": "Cahill and Pohl's formula, for comparison, with the speeds of sound from Voigt's averages of VASP's r²SCAN+rVV10 elastic constants. For those a learned potential proposed how the ions follow a strain.", "known_error": "For about 75 oxides and nitrides, the value at 300 K was a median 1.0 times the measured one, and 0.7 to 1.6 for eight in ten. Such cells' Young's moduli average about a fifth under the measured ones, so the speeds are probably a tenth low.", "longitudinal_and_transverse_speeds_km_per_s": [6.18, 3.27], "at_300_k_w_per_m_k": 1.1, "at_high_temperature_w_per_m_k": 1.3}, "thermodynamics": {"method": "Our harmonic sums over the same r²SCAN+rVV10 modes of our DFT code, at constant volume.", "known_error": "They weren't checked against measurements. They leave out anharmonicity, expansion, the glass transition and the configurational entropy.", "heat_capacity_j_per_g_k": {"100 K": 0.192, "150 K": 0.31, "200 K": 0.404, "250 K": 0.474, "300 K": 0.525, "400 K": 0.59, "500 K": 0.627, "600 K": 0.649}, "vibrational_entropy_at_300_k_j_per_k_and_mole_of_atoms": 17.9, "zero_point_energy_mev_per_atom": 71.3}, "vibrations": {"method": "Our sums over the same harmonic r²SCAN+rVV10 modes and Allen–Feldman diffusivities of our DFT code, with the cells pooled. A participation ratio is 1 where all atoms share a mode's energy equally.", "known_error": "They weren't checked against measurements. In four cells of various glasses, VASP's wavenumbers agreed within about 5 cm⁻¹ (root mean square). So small a cell describes the lowest band poorly, and overstates a localised mode's participation ratio.", "columns": ["per cent of the modes", "their mean diffusivity in mm²/s", "per cent of the conductivity at 300 K", "their mean participation ratio at Γ", "per cent of the infrared intensity at Γ, by the Born charges of every cell"], "by_wavenumber_per_cm": {"0 to 50": [0.9, 1.248, 3.8, 0.18, 0.0], "50 to 100": [4.4, 0.705, 10.0, 0.29, 0.7], "100 to 150": [7.9, 0.538, 13.4, 0.32, 1.6], "150 to 200": [8.8, 0.474, 12.8, 0.38, 3.4], "200 to 250": [8.7, 0.436, 11.2, 0.44, 7.4], "250 to 300": [8.9, 0.398, 10.0, 0.46, 10.0], "300 to 350": [8.3, 0.37, 8.3, 0.47, 11.0], "350 to 400": [8.1, 0.344, 7.0, 0.45, 13.5], "400 to 450": [8.0, 0.326, 6.1, 0.43, 12.6], "450 to 500": [7.5, 0.317, 5.1, 0.4, 11.2], "500 to 550": [6.8, 0.293, 3.9, 0.37, 8.3], "550 to 600": [5.7, 0.285, 2.9, 0.32, 6.5], "600 to 650": [4.0, 0.269, 1.7, 0.3, 4.3], "650 to 700": [3.1, 0.272, 1.2, 0.31, 2.8], "700 to 750": [3.2, 0.302, 1.3, 0.29, 1.8], "750 to 800": [2.7, 0.264, 0.8, 0.2, 1.6], "800 to 850": [1.7, 0.217, 0.4, 0.13, 1.6], "850 to 900": [0.9, 0.202, 0.2, 0.07, 1.3], "900 to 950": [0.2, 0.171, 0.0, 0.05, 0.4], "950 to 1000": [0.1, 0.091, 0.0, 0.02, 0.1]}}, "dielectric_response": {"method": "Perturbation theory in r²SCAN+rVV10 by our DFT code, on a shifted 2×2×2 mesh, with the ions' part from the harmonic modes at Γ. One soft mode can dominate that part in a cell, so these are medians over every cell.", "known_error": "These weren't themselves checked against measurements. In 356 oxide cells both constants were a median 2% above those of a method in VASP, whose static constant erred by about 25% against measured oxides. That one was 1.6 to 1.8 times too high for five of nine films with much La or Zr, and only 0.4 to 0.6 of the four highest measured constants, those of Nb₂O₅, SrTa₂O₆, LaLuO₃ and a bismuth borate.", "electronic_dielectric_constant": 4.96, "static_dielectric_constant": 24.7, "mean_born_charges_e": {"O": -2.59, "Ti": 4.96, "Zr": 5.32}}, "run_times": ["r²SCAN+rVV10 relaxation, perturbation theory with a field and Allen–Feldman sums in our DFT code, 6 runs (99 to 102 atoms): 433 to 679 s each on 16 vCPUs (AMD EPYC)."]}